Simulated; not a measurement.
{"formula": "CaBi", "space_group": "P6_3/mmc", "property": "orbital make-up of the electronic states", "method": {"name": "r²SCAN+rVV10, with Löwdin's projections of the states", "program": "our DFT code", "known_error": "In our tests on 61 crystals, our DFT code and VASP agreed within 0.05 eV on a centre and 1 point on a share nine times in ten, but another choice of orbitals often changes a share by 10 to 60% of itself, and typically moves a centre by 0.1 eV, or by 0.3 for an early metal's d and 0.7 for a metal's p."}, "notes": ["Our DFT code projects the states on free atoms' orbitals, made orthogonal by Löwdin's method, and our own script averages over energy, so counts and shares are approximate.", "A shell's centre is the mean energy of the middle 80% of its filled states, over all its element's atoms, and its marks are the means around their 10% and 90% points. Its count includes its share of the bonds, so a formally empty shell has one too.", "Energies are from the Fermi level, and states are counted down to −17 eV. A shell may have gaps between its marks, so its centre is a mean and needn't be a level. Weight in a distant band can pull a mark far out, and the centre too.", "Densities of states are of both spins, and are converged to about 5%, except beside narrow peaks and in dips. Those at the Fermi level are averaged over about 0.1 eV, so beside a steep edge they take in its tail.", "The rest of the states lies in shells that aren't named, such as most elements' outer s, or in no orbital, as between the atoms. Most metals' empty p shells aren't projected on, so their neighbours' counts and shares take in part of that weight.", "The empty d shell of Ca is projected on for the shares, and not for the counts.", "The d shell of Ca is wide enough to take in part of the neighbours' states, so its weight at the Fermi level can be too high.", "These states are calculated without spin–orbit coupling, which would split Bi 6p."], "structure": {"cell": {"a": 4.895, "c": 6.596}, "sites": [["Ca", "2c", "1/3", "2/3", 0.25], ["Bi", "2a", 0, 0, 0]], "relaxed_in": "r²SCAN+rVV10", "starting_structure": "a calculated one, made by putting other elements into a structure from the Materials Project or the Crystallography Open Database and relaxing it with the learned potential PET-OMat"}, "values": {"filled_shells": {"Bi 6s": {"electrons_per_atom": 1.8, "centre_eV": -10.33, "lower_mark_eV": -11.2, "upper_mark_eV": -8.3}, "Bi 6p": {"electrons_per_atom": 4.4, "centre_eV": -1.73, "lower_mark_eV": -3.3, "upper_mark_eV": -0.5}}, "states_at_the_fermi_level_per_eV_per_atom": 0.25, "mean_states_per_eV_per_atom_in_ranges_from_the_fermi_level": {"−1.5 to 0 eV": 0.8, "−0.3 to 0 eV": 0.33, "0 to 0.3 eV": 0.21, "0 to 1.5 eV": 0.18}, "shares_at_the_fermi_level_percent": {"Bi 6p": 70, "Ca 3d": 25, "Bi 6s": 3, "the rest": 2}, "states_at_the_fermi_level_per_eV_per_atom_of_its_element": {"Ca 3d": 0.13, "Bi 6s": 0.014, "Bi 6p": 0.36}}, "ground_state": {"method": "r²SCAN+rVV10", "program": "our DFT code", "energy_above_hull_meV_per_atom": 1, "magnetic_order": "none"}, "notes_on_the_results": {"notes": ["Within 1.5 eV of the Fermi level the density of states, per eV and atom and averaged over about 0.1 eV, is highest (1.40) at −1.40 eV. It stays above half of that from −1.73 to −0.48 eV, which reaches beyond those 1.5 eV. Within 1.5 eV of the Fermi level it is lowest (0.10) at +0.60 eV.", "The remaining notes are on the crystal's structure and ground state.", "Spin–orbit coupling takes the ground state's density of states at the Fermi level from 0.25 to 0.33 per eV per atom."]}, "run_times": {"this_property": ["Our DFT code, r²SCAN+rVV10 single point with density of states, 2 runs (4 atoms, 486 k-points, 2,560-point k-mesh for the density of states): 20 to 21 s each on 4 vCPUs (AMD EPYC).", "Of these, the runs added for the analysis of the shells (methods run: r²SCAN+rVV10) used 80 vCPU-seconds.", "Of these, the runs added for the analysis of the Fermi level (methods run: r²SCAN+rVV10) used 84 vCPU-seconds.", "A calculation may also rest on runs that weren't added for it."]}}